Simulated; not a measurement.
{"formula": "Mn2Pd3Zn", "space_group": "P2/m", "property": "magnetocrystalline anisotropy and orbital moments", "method": {"name": "r²SCAN with spin–orbit coupling, in the projected form, by second variation, summed by tetrahedra", "program": "dft", "known_error": "On 20 ferromagnetic metals in our tests, given their measured structures and orders, it had the measured easy direction for 16 and the anisotropy constant within a factor of two for 10, but another order can reverse its sign. r²SCAN has no unique form for spins that can tilt. On 60 random magnets with small cells, in the DFT code but with smearing, older PAW data and coarser k-meshes, the spin–orbit part in its multicollinear form, which we trust less, differed from the projected form's by a median of 21%, and had the other sign for 6. In the projected form, second variation came within 10% of self-consistent runs for 56 of the 58 of those that had both."}, "notes": ["The remaining notes are on the crystal's structure and ground state.", "r²SCAN can give a metal moments that are too large, or that the real one lacks, and can choose the wrong order.", "r²SCAN's large moments on Mn made several metals' volumes over 5% too large in our tests."], "values": {"anisotropy_constant_MJ_per_m3": 0.011, "anisotropy_energy_meV_per_magnetic_atom": 0.0031, "easy_axis": "[1 0 −0.70]", "hard_axis": "[302]", "direction_is_clear_of_the_k_point_error": false, "orbital_moments_μB": {"spins along [1 0 −0.70]": {"Mn": 0.011}, "spins along b": {"Mn": 0.011}}}, "structure": {"cell": {"a": 4.547, "b": 2.866, "c": 6.73, "beta": 98.05}, "sites": [["Mn", "2m", 0.1584, 0, 0.3395], ["Pd", "1b", 0, 0.5, 0], ["Pd", "2n", 0.3468, 0.5, 0.6731], ["Zn", "1d", 0.5, 0, 0]], "relaxed_in": "r²SCAN", "starting_structure": "a calculated one from the Alexandria database"}, "ground_state": {"method": "r²SCAN", "program": "dft", "energy_above_hull_meV_per_atom": 12, "magnetic_order": "antiferromagnetic"}, "notes_on_the_results": {"notes": ["In the calculated order, spins are opposed in all of the Mn–Mn pairs at 2.76 Å and in all at 2.87 Å. The real crystal's pattern can be another.", "Spin–orbit coupling is added to the collinear state by second variation. In r²SCAN the spin moments within atomic spheres are Mn ±4.11 μB.", "The easiest direction comes out as [1 0 −0.70]. Spins along b cost 0.0031 meV per magnetic atom more, and along [302], the hardest, 0.0854. The barrier between the first two is K = 0.0115 MJ/m³, to within about 0.0243 from the k-points and how they are summed. K is too near its error, so which direction is easier isn't settled.", "In meV per magnetic atom, the energy along b less that along [1 0 −0.70] is made of −0.040 from spin–orbit coupling in second variation with smearing, +0.000 from removing the smearing and +0.044 from the dipolar fields between the atoms (without a sample's shape). Half the change in each element's spin–orbit energy is Mn −0.009, Pd −0.032, Zn +0.002. That splits what two elements cause together equally between them, and would add up to the first part if second order were exact.", "Orbital moments are means over a site's atoms, projected on orthogonalised (Löwdin) atomic orbitals, in second variation, and positive where parallel to the atom's spin.", "The dipolar part is summed over the spin density of the run without spin–orbit coupling. It leaves out each atom's field on itself, taking an atom to be all the points that lie nearest to it.", "In its projected form, r²SCAN sees the spin density only along the direction that is being tested, so a tilt of the spins away from that direction has no exchange field.", "The finest k-mesh has 1,920 points. The directions' energies are summed on it by tetrahedra, which have no smearing but converge more slowly with the k-mesh. The density, the spin and orbital moments and the elements' shares have a Gaussian smearing of 0.1 eV. The PAW data and the cutoff, of 528 eV, are the defaults of the DFT code.", "The anisotropy is for 0 K, and includes the dipolar energy. We haven't tested the orbital moments against measurements. The anisotropy belongs to the distorted crystal, and can be quite different in space group Cmmm, with which the relaxation began.", "The remaining notes are on the crystal's structure and ground state.", "The crystal's relaxation began in space group Cmmm with 6 atoms in the primitive cell, and didn't keep that symmetry."]}, "run_times": {"this_property": ["r²SCAN single point (12 atoms, 240 k-points, spin-polarised): 27 s on 8 vCPUs (Intel Xeon).", "NumPy and SciPy, dipolar sum over the spin density: 4 s on 8 vCPUs (Intel Xeon).", "r²SCAN single point with force-theorem magnetic anisotropy, continued from the converged state (12 atoms, 240 k-points, 1,920-point k-mesh for the non-self-consistent bands, spin-polarised): 5.6 min on 8 vCPUs (Intel Xeon).", "Together these used 49 vCPU-minutes."]}}